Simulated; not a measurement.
{"formula": "Cs2PdH4", "space_group": "P4_2/mnm", "property": "Seebeck coefficient against doping and temperature", "of": {"carriers": "electrons"}, "method": {"name": "Boltzmann equation at a constant relaxation time, on r²SCAN's bands with spin–orbit coupling and without rVV10", "program": "The DFT code and BoltzTraP2 26.3.1", "known_error": "In our only tests with gaps over 1 eV in r²SCAN, on three oxides and TiCoSb, whose gaps reach 2.2 eV, it fell short of all 14 measured coefficients, typically by a third. Our checks add no k-points between the lines that a note describes, so a value can occasionally be off by several times what they show, above all where many bands cross near an edge, as in a supercell."}, "notes": ["Each mass is that of one parabolic band with as many electrons and the same conductivity or Seebeck coefficient.", "The values without an axis are for grains of all orientations side by side.", "While one sign of carrier conducts, the coefficient depends on how the relaxation time changes with energy, and not on its length. The second set of values has scattering in proportion to the density of states, which in doped crystals missed measurements by more, nearly always falling short, and sometimes had the wrong sign.", "Doping only moves the Fermi level in the static crystal's bands, which is crude at 10²¹ per cm³. Phonon drag and polarons are left out, and whether the crystal can be so doped or so heated isn't calculated.", "The remaining notes are on the crystal's structure and ground state.", "The gap in r²SCAN+rVV10 is typically 20 to 30% too narrow, by our tests."], "values": {"net_doping_per_cm3": [1e+18, 1e+19, 1e+20, 1e+21], "seebeck_coefficient_microvolt_per_K": {"300 K": [-557, -361, -178, -66], "600 K": [-665, -467, -275, -114], "900 K": [-722, -523, -328, -146]}, "seebeck_coefficient_with_scattering_by_density_of_states_microvolt_per_K": {"300 K": [-500, -304, -124, -23], "600 K": [-591, -394, -202, -59], "900 K": [-650, -452, -258, -94]}, "seebeck_coefficient_by_axis_microvolt_per_K": {"a": {"300 K": [-556, -360, -178, -71], "600 K": [-668, -470, -278, -120], "900 K": [-728, -530, -334, -155]}, "c": {"300 K": [-558, -361, -178, -64], "600 K": [-663, -465, -273, -111], "900 K": [-718, -520, -324, -142]}}, "conductivity_over_relaxation_time_1e18_per_ohm_m_s": {"300 K": [0.023, 0.23, 2.2, 20], "600 K": [0.021, 0.21, 2.1, 18], "900 K": [0.019, 0.19, 1.9, 17]}, "conductivity_over_relaxation_time_by_axis_1e18_per_ohm_m_s": {"a": {"300 K": [0.011, 0.11, 1.1, 10], "600 K": [0.01, 0.1, 1.0, 9.4], "900 K": [0.0095, 0.095, 0.94, 8.7]}, "c": {"300 K": [0.046, 0.46, 4.5, 39], "600 K": [0.042, 0.42, 4.2, 36], "900 K": [0.038, 0.38, 3.7, 33]}}, "fermi_level_above_the_conduction_band_bottom_eV": {"300 K": [-0.1, -0.04, 0.04, 0.19], "600 K": [-0.26, -0.14, -0.02, 0.17], "900 K": [-0.45, -0.27, -0.09, 0.14]}, "conductivity_mass_in_electron_masses": {"300 K": [1.2, 1.2, 1.3, 1.4], "600 K": [1.3, 1.3, 1.4, 1.5], "900 K": [1.5, 1.5, 1.5, 1.7]}, "seebeck_mass_in_electron_masses": {"300 K": [1.6, 1.6, 1.7, 2.3], "600 K": [1.9, 1.9, 1.9, 2.1], "900 K": [2.0, 2.0, 2.0, 2.0]}, "highest_power_factor_over_relaxation_time_1e10_W_per_m_K2_s": {"300 K": 8.9, "600 K": 25, "900 K": 36}, "doping_at_that_power_factor_per_cm3": {"300 K": 8e+20, "600 K": 7e+20, "900 K": 8e+20}, "seebeck_coefficient_at_that_power_factor_microvolt_per_K": {"300 K": -75, "600 K": -135, "900 K": -163}, "with_a_coefficient_of_at_least_100_microvolt_per_K": {"highest_power_factor_over_relaxation_time_1e10_W_per_m_K2_s": {"300 K": 8.5}, "doping_at_that_power_factor_per_cm3": {"300 K": 4e+20}, "seebeck_coefficient_at_that_power_factor_microvolt_per_K": {"300 K": -101}}, "gap_of_these_bands_eV": 3.18}, "structure": {"cell": {"a": 6.137, "c": 8.741}, "sites": [["Cs", "4d", 0, 0.5, 0.25], ["Pd", "2a", 0, 0, 0], ["H", "4e", 0, 0, 0.1885], ["H", "4f", 0.19, 0.19, 0]], "relaxed_in": "r²SCAN+rVV10", "starting_structure": "a calculated one from the Materials Project"}, "ground_state": {"method": "r²SCAN+rVV10", "program": "dft", "energy_above_hull_meV_per_atom": 0, "magnetic_order": "none"}, "notes_on_the_results": {"notes": ["The bands have a gap of 3.18 eV, against a gap of 3.22 eV without spin–orbit coupling.", "Within 0.3 eV of their bottom, the conduction bands have minima at Γ (one valley) and at M (one valley, 0.23 eV higher). Valleys with a barrier of under 15 meV between them count as one. Where two bands cross, the interpolation can make the crossing look like a valley.", "The sums count the calculated bands' states within 1.2 eV of the band edges, with BoltzTraP2's limit on the Fermi function's argument (fd._FD_XMAX) set to 60. For the second set, our script finds the mean squared velocity at each energy in bins of 0.005 meV, on up to eight randomly shifted k-meshes.", "BoltzTraP2 interpolated the bands from 292 k-points that symmetry leaves distinct, and misses further points near the edges by about 1 meV. The crystal's lattice planes lie up to 8.7 Å apart, so each k-point near a band edge was put on a line of 12 across the zone, at right angles to those planes. As a check, the sums were repeated with lines of half as many, and with a Fourier series that is smoother from one line to the next, each time with other random shifts. That changes the given tables of Seebeck coefficients and conductivities by 4% or less, with a coefficient's size taken as at least 86 μV/K and at most 500.", "The highest power factor is sought among the dopings of 10¹⁷ to 10²¹ per cm³ that give the coefficient the carriers' own sign, and leave the Fermi level within 0.5 eV of the gap. At 300 K its coefficient is under 100 μV/K in size, so the carriers' own conduction of heat would leave a poor thermoelectric."]}, "run_times": {"this_property": ["r²SCAN single point, 2 runs (14 atoms): 7 s (36 k-points) and 12 s (108 k-points) on 4 vCPUs (AMD EPYC).", "r²SCAN single point with band energies, 2 runs (14 atoms, 36 k-points): 9 s (bands at 10 k-points) and 15 s (bands at 42 k-points) on 4 vCPUs (AMD EPYC).", "r²SCAN+SOC single point with band energies, 3 runs (14 atoms, 36 k-points): from 11 s (bands at 35 k-points) to 21 s (bands at 68 k-points) on 16 vCPUs (AMD EPYC), summing to 45 s.", "r²SCAN+SOC single point with band energies (14 atoms, 36 k-points, bands at 195 k-points): 4.9 min on 16 vCPUs (Intel Xeon).", "BoltzTraP2, band interpolation and Boltzmann transport, 3 runs (14 atoms, 16 bands): from 15 s (292 irreducible k-points) to 18 s (213 irreducible k-points) on 4 vCPUs (AMD EPYC), summing to 49 s.", "BoltzTraP2, band interpolation and search for valleys (14 atoms, 16 bands, 103 irreducible k-points): 2 s on 4 vCPUs (AMD EPYC).", "Together these used 96 vCPU-minutes."]}}